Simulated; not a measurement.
{"formula": "Ag2ZnF8", "space_group": "P2_1/c", "property": "orbital make-up of the electronic states", "method": {"name": "r²SCAN, with Löwdin's projections of the states", "program": "our DFT code", "known_error": "In our tests on 61 crystals, our DFT code and VASP agreed within 0.05 eV on a centre and 1 point on a share nine times in ten, but another choice of orbitals often changes a share by 10 to 60% of itself, and typically moves a centre by 0.1 eV, or by 0.3 for an early metal's d and 0.7 for a metal's p."}, "notes": ["Our DFT code projects the states on free atoms' orbitals, made orthogonal by Löwdin's method, and our own script averages over energy, so counts and shares are approximate.", "A shell's centre is the mean energy of the middle 80% of its filled states, over all its element's atoms, and its marks are the means around their 10% and 90% points. Its count includes its share of the bonds, so a formally empty shell has one too.", "What a shell has below the lowest energy that is counted, as in the 2s bands of N, O and F, is left out, so its count can be short.", "In our tests against measurement (in arXiv:1505.05245 and arXiv:2007.11150), r²SCAN put the d states of Zn and Cd 1.6 to 3.2 eV too high.", "Energies are from the valence-band top, and states are counted down to −12 eV, or −17 for Zn 3d. A shell may have gaps between its marks, so its centre is a mean and needn't be a level. Weight in a distant band can pull a mark far out, and the centre too.", "The shares of the highest filled and the lowest empty state are means over any states that are degenerate with them. Those within 0.3 eV can differ, since a flatter band nearby can outweigh that state.", "The rest of the states lies in shells that aren't named, such as most elements' outer s, or in no orbital, as between the atoms. Most metals' empty p shells aren't projected on, so their neighbours' counts and shares take in part of that weight.", "The remaining notes are on the crystal's structure and ground state.", "In our tests on oxides and fluorides of Cu or Ag that is beyond divalent, the gap in r²SCAN was typically 45 to 65% narrower than HSE06's, which may itself be too wide."], "structure": {"cell": {"a": 5.497, "b": 5.165, "c": 10.981, "beta": 108.86}, "sites": [["Ag", "4e", 0.359, 0.2246, 0.3254], ["Zn", "2a", 0, 0, 0], ["F", "4e", 0.0577, 0.1423, 0.1795], ["F", "4e", 0.1582, 0.1997, 0.4419], ["F", "4e", 0.3353, 0.6925, 0.5319], ["F", "4e", 0.4421, 0.7347, 0.2881]], "relaxed_in": "r²SCAN", "starting_structure": "a guess, made by putting other elements into another crystal's structure, and relaxing or resizing it with learned potentials"}, "values": {"filled_shells": {"Ag 4d": {"electrons_per_atom": 8.9, "centre_eV": -3.05, "lower_mark_eV": -5.6, "upper_mark_eV": -0.6}, "Zn 3d": {"electrons_per_atom": 9.9, "centre_eV": -3.18, "lower_mark_eV": -4.8, "upper_mark_eV": -1.1}, "F 2p": {"electrons_per_atom": 5.6, "centre_eV": -2.46, "lower_mark_eV": -5.1, "upper_mark_eV": -0.6}}, "shares_within_0.3_eV_of_the_valence_band_top_percent": {"F 2p": 58, "Ag 4d": 31, "Zn 3d": 9, "the rest": 2}, "shares_within_0.3_eV_of_the_conduction_band_bottom_percent": {"F 2p": 49, "Ag 4d": 46, "Zn 3d": 1, "the rest": 5}, "shares_of_the_highest_filled_state_percent": {"F 2p": 58, "Ag 4d": 34, "Zn 3d": 6, "the rest": 2}, "shares_of_the_lowest_empty_state_percent": {"Ag 4d": 49, "F 2p": 46, "the rest": 5}}, "ground_state": {"method": "r²SCAN", "program": "our DFT code", "energy_above_hull_meV_per_atom": 0, "magnetic_order": "none"}, "run_times": {"this_property": ["Our DFT code, r²SCAN single point with density of states (22 atoms, 75 k-points, 660-point k-mesh for the density of states): 34 s on 16 vCPUs (AMD EPYC)."]}}